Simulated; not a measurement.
{"formula": "Ba2LaZn6", "space_group": "P6/mmm", "property": "optical response and colour of a metal", "method": {"name": "r²SCAN", "program": "dft", "known_error": "In our tests on 21 metals, its reflectance near 633 nm missed the measured one by 4 percentage points in the median, but by 19 to 28 in copper, TiN and AuAl₂, and in an earlier test by 38 in VN."}, "notes": ["The spectrum is that of independent particles, without local fields or spin–orbit coupling. The free electrons' damping isn't calculated, but taken as 0.1 eV. The transitions between bands are smeared by 0.1 eV, and their lifetimes, which would smooth peaks and dips, are left out.", "A reflectance is a flat surface's at normal incidence, and the colour is that of its mirror reflection in daylight. They and ε are means over polarisations. The film is free-standing and has that mean ε, and the sunlight is AM1.5G. The sphere is far smaller than the wavelength, and a value for a range is a mean over photon energy.", "r²SCAN misplaces the f levels of La, so the transitions from or to them are unreliable.", "The lowest plasmon is taken as the first energy at which ε₁ rises through zero with an ε₂ under 2, or under 5 if that zero is sharp. The strongest peak of energy loss can lie far higher. Over 8 eV ε₁ often grazes zero, so the plasmon can be many eV wide, and another zero could have counted. Its energy hasn't been tested against measurement."], "values": {"unscreened_plasma_energy_of_free_electrons_eV": 3.56, "least_unscreened_plasma_energy_over_polarisations_eV": 3.48, "polarisation_of_plasmon_and_onset": "none, as they are those of the mean ε", "lowest_plasmon_eV": 10.51, "interband_onset_eV": null, "reflectance_percent": {"450 nm": 43, "550 nm": 62, "633 nm": 67, "650 nm": 68}, "permittivity_at_633_nm": {"ε1": -9.0, "ε2": 8.6}, "interband_ε2": {"0.5 eV": 67, "0.75 eV": 51, "1 eV": 42, "1.25 eV": 28, "1.5 eV": 15, "2 eV": 8.1, "3 eV": 6.1, "5 eV": 4.7}, "plasmonic_quality_−ε1/ε2_at_633_nm": 1.0, "colour_CIELAB": {"L*": 82, "a*": 1, "b*": 17, "C*": 17}, "sunlight_absorbed_by_an_opaque_piece_percent": 34, "daylight_through_a_10_nm_film_percent": 48, "width_of_hyperbolic_range_eV": 0.0, "absorption_of_a_small_sphere_in_water_um2_per_um3": {"400 to 700 nm": 34, "700 to 1350 nm": 4.8}, "mean_interband_ε2_from_800_to_2500_nm": 39}, "structure": {"cell": {"a": 8.05, "c": 4.196}, "sites": [["Ba", "2c", "1/3", "2/3", 0], ["La", "1a", 0, 0, 0], ["Zn", "6k", 0.325, 0, 0.5]], "relaxed_in": "r²SCAN", "starting_structure": "a calculated one from the Alexandria database"}, "ground_state": {"method": "r²SCAN", "program": "dft", "energy_above_hull_meV_per_atom": 78, "magnetic_order": "none"}, "notes_on_the_results": {"notes": ["The free electrons' plasma energy is 3.56 eV (3.5 across c and 3.7 along c). The mean ε₁ first rises through zero at 3.36 eV, but with an ε₂ of 6.2 that is too damped to count as a plasmon. The lowest zero that is sharp, or has little loss, is the plasmon at 10.51 eV.", "Up to 8 eV, the mean ε₂ of the transitions between bands has local peaks of 7.9 at 3.7 eV and 2.6 at 7.4 eV. It is already over 1 at 0.3 eV, the lowest energy that is looked at, so no onset is given. A clear window, in which it stays under 1 just above the plasmon, is looked for only where the plasmon lies under 5 eV.", "At 633 nm, by axis, ε is −11 + 8.4i across c and −5.0 + 9.1i along c. Depending on the polarisation, it reflects 72% across c and 55% along c, a contrast of 17 points.", "Between 0.5 and 5 eV, a small sphere of it in water absorbs with its most prominent peak at 2.40 eV, where its cross-section for each volume is 47 μm² per μm³ and ε is −4.0 + 5.1i for the polarisation that absorbs most. By 5 eV that cross-section has risen further, to 96. The sphere's plasmon needs ε₁ near −3.5 and a small ε₂.", "From 4.34 eV to 5.24 eV, ε₁ is negative for one polarisation and positive for another, and that is the widest of several such stretches. But to count as hyperbolic it has to be larger in size than ε₂ in both, and no such range is 0.05 eV wide. Within that stretch it comes nearest at 5.00 eV, where ε is −3.0 + 4.5i across c and 1.5 + 5.1i along c."]}, "run_times": {"this_property": ["r²SCAN single point with independent-particle optics (9 atoms, 396 k-points, 141 bands, k·p interpolation between the k-points): 73 s on 4 vCPUs (AMD EPYC)."]}}